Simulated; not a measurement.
{"formula": "Cs6K3AlSb4", "space_group": "P6_3/mmc", "property": "surface energy and band edges", "of": {"face": "(1 0 -1 2)", "termination": "half a plane of Cs, with Sb at 0.28 Å, 2 K at 0.61 Å, Cs at 0.84 Å, 2 Cs at 1.03 Å, K at 1.19 Å, Al at 1.66 Å, 2 Cs at 1.86 Å, 2 Sb at 2.34 Å and 2 Sb at 2.47 Å beneath it as cut"}, "method": {"name": "r²SCAN+rVV10 on a slab, with HSE06 for the band edges that are marked so", "program": "dft", "known_error": "In our tests on ten faces, ionisation energies were on average 0.4 eV off in HSE06 and 0.8 in r²SCAN, and up to 1.1 and 1.7 too low (MgO), and seven faces' affinities 0.3 and 0.4 eV off on average, and up to 0.9 and 1.2; the surface energy is untested."}, "notes": ["The band edges are the crystal's own, and leave out the face's states in the gap.", "The cut leaves half of one plane on each side, and a face that ends in a whole plane can have very different values.", "The slab is bare and stoichiometric. A learned potential (PET-OMat) chose its cut and starting positions, from which r²SCAN+rVV10 relaxed it, with its middle held. A reconstruction may have been missed.", "The values leave out spin–orbit coupling.", "The remaining notes are on the crystal's structure and ground state.", "Without spin–orbit coupling, a narrow gap in r²SCAN+rVV10 of a compound of Sb, Te, Hg or Tl can be too wide as well as too narrow."], "caution": "Some of these results are doubtful; see the notes after them.", "values": {"surface_energy_J_per_m2": 0.29, "ionisation_energy_eV": 2.23, "electron_affinity_eV": 1.11, "ionisation_energy_hse06_eV": 2.39, "electron_affinity_hse06_eV": 0.98, "gap_at_face_eV": 0.86, "empty_surface_states_below_conduction_bottom_eV": 0.26, "tensile_surface_stress_averaged_over_directions_N_per_m": 0.2, "outer_atoms_move_out_from_slab_middle_A": {"Cs": 0.05}}, "structure": {"cell": {"a": 10.948, "c": 11.463}, "sites": [["Cs", "12k", 0.2094, 0.4188, 0.5426], ["K", "6h", 0.1193, 0.2386, 0.25], ["Al", "2c", "1/3", "2/3", 0.25], ["Sb", "2a", 0, 0, 0], ["Sb", "6h", 0.4731, 0.9462, 0.25]], "relaxed_in": "r²SCAN+rVV10", "starting_structure": "a measured one from the Crystallography Open Database", "slab": {"atoms": 140, "thickness_A": 24.5, "surface_cell": {"a": 10.95, "b": 22.16, "gamma": 90.0}}}, "ground_state": {"method": "r²SCAN+rVV10", "program": "dft", "energy_above_hull_meV_per_atom": 0, "magnetic_order": "none"}, "notes_on_the_results": {"notes": ["The lowest of the face's empty states lies only 1.37 eV under the vacuum level, and so may reach well outside the face.", "The cut breaks 9.9 Cs–Sb (4.00 to 4.19 Å) and 2.5 K–Sb (3.65 Å) bonds per nm², besides 7.4 Cs–K (3.76 to 4.19 Å), 5.8 Cs–Cs (4.07 to 4.75 Å), 2.5 Cs–Al (4.10 Å) and 1.6 K–K (3.92 Å) contacts, for the two new faces together.", "Another cut of this face, which the learned potential puts about as low or lower, wasn't calculated to the end or failed a check."]}, "run_times": {"this_property": ["The learned potential PET-OMat, first guess at the structure, which DFT may not use (28 atoms): 8 s on 4 vCPUs (Intel Xeon).", "The learned potential PET-OMat, screening and relaxations of candidate slabs, 4 runs: from 2.0 min (at most 128 atoms, 1 face) to 7.5 min (at most 128 atoms, 12 faces) on 16 vCPUs, summing to 18 min.", "r²SCAN+rVV10 single point, 16 runs: from 19 s (56 atoms, 12 k-points) to 5.8 min (112 atoms, 15 k-points, cell with vacuum) on 16 vCPUs, summing to 38 min.", "r²SCAN+rVV10 single point, 5 runs: from 45 s (28 atoms, 12 k-points) to 95 s (56 atoms, 20 k-points) on 4 vCPUs, summing to 5.6 min.", "r²SCAN+rVV10 single point (140 atoms, 15 k-points, cell with vacuum): 16 min on 32 vCPUs (Intel Xeon).", "r²SCAN+rVV10 single point, 2 runs: 6 s (84 atoms, 6 k-points, cell with vacuum) and 6 s (28 atoms, 210 k-points) on one H100 GPU.", "r²SCAN+rVV10 relaxation in a fixed cell, 4 runs (cell with vacuum): from 42 s (56 atoms, 2 k-points, 6 steps) to 9.8 min (112 atoms, 6 k-points, 12 steps) on 16 vCPUs, summing to 19 min.", "r²SCAN+rVV10 relaxation in a fixed cell (112 atoms, 2 k-points, cell with vacuum, 6 steps): 9 s on one H100 GPU.", "r²SCAN+rVV10 relaxation in a fixed cell (168 atoms, 4 k-points, cell with vacuum, 5 steps): 5.1 min on 32 vCPUs (Intel Xeon).", "r²SCAN+rVV10 single point with band energies, 4 runs: from 10 s (28 atoms, 3×3×3 k-mesh, bands at 1 k-point) to 14 min (168 atoms, 4 k-points, bands at 10 k-points, cell with vacuum) on 16 vCPUs, summing to 36 min.", "r²SCAN+rVV10 single point with band energies (28 atoms, 2×2×2 k-mesh, bands at 1 k-point): 39 s on 4 vCPUs (Intel Xeon).", "HSE06 single point (28 atoms, 2×2×2 k-mesh): 20 s on 32 vCPUs (AMD EPYC).", "HSE06 single point, 3 runs (2 k-points, cell with vacuum): from 3.6 min (56 atoms) to 23 min (112 atoms) on 16 vCPUs (Intel Xeon), summing to 41 min.", "Together these used 52 vCPU-hours and 22 s of an H100.", "These runs were for 5 cuts of its faces together."]}}